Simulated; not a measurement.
{"formula": "Sn4GeS5", "space_group": "I4", "property": "Raman spectrum", "method": {"name": "harmonic modes at Γ, from force constants, Born charges and Raman tensors by perturbation theory in r²SCAN, with Placzek's formula for a powder's areas at 532 nm and 300 K, off resonance", "program": "The DFT code, with our own scripts for the modes, their symmetries and their areas", "known_error": "In our tests on 40 insulators, half of 110 measured Raman lines were met within 1.4%, and nine in ten within 7%; none of those crystals had an imaginary mode at Γ."}, "notes": ["Strongest means of largest area. Widths aren't calculated, and a narrow line may stand taller.", "A mode whose frequency is imaginary or zero has no Raman strength.", "Only a few kinds of bond are examined in naming a mode's motion, so it may also stretch others.", "An imaginary frequency means that in r²SCAN the crystal would distort along that vibration.", "A negative frequency is an imaginary one.", "Stability away from Γ wasn't calculated.", "The values leave out spin–orbit coupling."], "caution": "Some of these results are doubtful; see the notes after them.", "values": {"lines_allowed_by_symmetry": 20, "strongest_line_cm-1": null, "strongest_line_percent_of_area": null, "strongest_line_efficiency_1e-9_per_cm_per_sr": null, "total_efficiency_1e-9_per_cm_per_sr": null, "lines": [{"frequency_cm-1": -56, "symmetry": "E", "area_percent_of_strongest": null, "kinetic_energy_and_motion": "S 61%, Ge 27%; stretches Ge–S"}, {"frequency_cm-1": 42, "symmetry": "B", "area_percent_of_strongest": null, "kinetic_energy_and_motion": "Sn 76%, S 24%"}, {"frequency_cm-1": 56, "symmetry": "E", "area_percent_of_strongest": null, "kinetic_energy_and_motion": "Sn 59%, S 33%"}, {"frequency_cm-1": 60, "symmetry": "B", "area_percent_of_strongest": null, "kinetic_energy_and_motion": "Sn 65%, S 35%"}, {"frequency_cm-1": 64, "symmetry": "A", "area_percent_of_strongest": null, "kinetic_energy_and_motion": "Sn 49%, S 47%"}, {"frequency_cm-1": 77, "symmetry": "A", "area_percent_of_strongest": null, "kinetic_energy_and_motion": "Sn 71%, S 23%"}, {"frequency_cm-1": 79, "symmetry": "E", "area_percent_of_strongest": null, "kinetic_energy_and_motion": "Sn 90%"}, {"frequency_cm-1": 88, "symmetry": "B", "area_percent_of_strongest": null, "kinetic_energy_and_motion": "Sn 70%, S 30%"}, {"frequency_cm-1": 93, "symmetry": "E", "area_percent_of_strongest": null, "kinetic_energy_and_motion": "Sn 44%, S 35%, Ge 20%"}, {"frequency_cm-1": 95, "symmetry": "A", "area_percent_of_strongest": null, "kinetic_energy_and_motion": "Ge 39%, S 38%, Sn 23%"}, {"frequency_cm-1": 100, "symmetry": "A", "area_percent_of_strongest": null, "kinetic_energy_and_motion": "Sn 77%, S 17%"}, {"frequency_cm-1": 113, "symmetry": "B", "area_percent_of_strongest": null, "kinetic_energy_and_motion": "Sn 69%, S 31%"}, {"frequency_cm-1": 134, "symmetry": "A", "area_percent_of_strongest": null, "kinetic_energy_and_motion": "S 80%"}, {"frequency_cm-1": 135, "symmetry": "E", "area_percent_of_strongest": null, "kinetic_energy_and_motion": "S 70%, Sn 20%"}, {"frequency_cm-1": 139, "symmetry": "B", "area_percent_of_strongest": null, "kinetic_energy_and_motion": "S 82%, Sn 18%"}, {"frequency_cm-1": 153, "symmetry": "E", "area_percent_of_strongest": null, "kinetic_energy_and_motion": "S 79%, Ge 16%"}, {"frequency_cm-1": 187, "symmetry": "A", "area_percent_of_strongest": null, "kinetic_energy_and_motion": "S 92%; stretches Ge–S"}, {"frequency_cm-1": 201, "symmetry": "B", "area_percent_of_strongest": null, "kinetic_energy_and_motion": "S 98%"}, {"frequency_cm-1": 207, "symmetry": "E", "area_percent_of_strongest": null, "kinetic_energy_and_motion": "S 95%"}, {"frequency_cm-1": 213, "symmetry": "A", "area_percent_of_strongest": null, "kinetic_energy_and_motion": "S 80%, Ge 20%; stretches Ge–S"}], "optical_modes_by_where_symmetry_allows_them": {"Raman": "6B", "Raman and infrared": "7A + 7E"}, "mean_electronic_permittivity": 22.88}, "structure": {"cell": {"a": 9.12, "c": 5.817}, "sites": [["Sn", "8c", 0.1066, 0.2988, 0], ["Ge", "2a", 0, 0, 0.4872], ["S", "2a", 0, 0, 0.0646], ["S", "8c", 0.104, 0.2838, 0.5368]], "relaxed_in": "r²SCAN", "starting_structure": "a calculated one from the Alexandria database"}, "ground_state": {"method": "r²SCAN", "program": "dft", "energy_above_hull_meV_per_atom": 113, "magnetic_order": "none"}, "notes_on_the_results": {"notes": ["In r²SCAN the least direct gap is only 0.62 eV, under our limit of 0.7 eV, below which a response of third order depends strongly on the gap, and may not be converged. So the lines' areas are unsettled, and nothing that rests on them counts as a value.", "Its lines under 50 cm⁻¹ aren't counted among the strongest, in the shares or in the efficiencies. They lie close to the laser's own line, and their areas go nearly as the inverse square of an unsure frequency. As calculated, and in percent of the strongest line above 50 cm⁻¹, the area is 13 at 42 cm⁻¹.", "By the unsettled areas, the line of largest area above 50 cm⁻¹, at 64 cm⁻¹ and of symmetry A, has an efficiency of 909412 × 10⁻⁹ per cm and steradian, and 53% of the area of all the transverse lines above 50 cm⁻¹. Together, they have 1727745 × 10⁻⁹ per cm and steradian.", "In the vibration at 64 cm⁻¹, with the largest move of an atom taken as 0.1 Å, the first-order changes of length include −0.06 to +0.08 Å for Ge–S (2.46 to 2.77 Å long, and changing most at 2.46) and −0.12 to +0.12 Å for Sn–S (2.70 to 3.13 Å long, and changing most at 2.75).", "For the three strongest lines above 50 cm⁻¹ by the unsettled areas, the sites with at least 15% of the kinetic energy are: Sn (49%) and S2 (45%) in the A line at 64 cm⁻¹; Sn (71%) and S2 (23%) in the A line at 77 cm⁻¹; Sn (77%) in the A line at 100 cm⁻¹. An element's sites are numbered in the structure's order.", "With a least direct gap of only 0.62 eV in r²SCAN, the Raman strengths are rough, and in our test a gap of 1.2 eV gave ZnO the wrong strongest line. They grow fast as a gap narrows, so any error in the gap shows in them, and a laser of 2.33 eV that is near the real gap, or above it, gives other strengths, by resonance.", "Polar modes are given at their transverse frequencies, with only the Raman area that is scattered within about 15 cm⁻¹ of those. Their longitudinal and oblique waves scatter at other frequencies, up to 247 cm⁻¹, and are left out of the lines, the total and the shares.", "The remaining notes are on the crystal's structure and ground state.", "At its size, the gap in r²SCAN is typically 20 to 40% too narrow, by our tests, and can be under half the real one."]}, "run_times": {"this_property": ["r²SCAN DFPT Γ-point phonons, permittivity and Born charges with their ground state (10 atoms, 160 k-points, 8×8×8 k-mesh for the density and further k-points of its own for the field's response): 88 s on 16 vCPUs (AMD EPYC).", "r²SCAN DFPT Raman tensors and χ⁽²⁾ with their ground state (10 atoms, 4×4×4 k-mesh, 7×7×7 k-mesh for the density and further k-points of its own for the field's response): 25 min on 16 vCPUs (AMD EPYC).", "Together these used 7.0 vCPU-hours."]}}